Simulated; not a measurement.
{"formula": "CsInTe2", "space_group": "C2/c", "property": "relaxed structure and ground state", "method": {"name": "r²SCAN+rVV10", "program": "dft", "spin_orbit_shift_from": {"band gap": "r²SCAN+rVV10+SOC", "formation energy": "r²SCAN+rVV10+SOC"}, "in_general": "The crystal is relaxed with density functional theory in a plane-wave PAW code, using r²SCAN+rVV10, with spin. That is r²SCAN, a meta-GGA functional, with the nonlocal rVV10 term for dispersion forces. DFT starts from a learned potential's guess (PET-MAD or PET-OMat) where that lies near the starting structure, and from the starting structure too where the guess goes far. A few collinear magnetic orders are tried wherever a moment survives, and the relaxation keeps the starting symmetry unless such an order lowers it. All this is at 0 K, for perfectly ordered crystals, without zero-point energy, spin–orbit coupling or a Hubbard U."}, "caution": "Some of these results are doubtful; see the notes after them.", "structure": {"cell": {"a": 12.387, "b": 12.387, "c": 18.161, "beta": 99.83}, "sites": [["Cs", "8f", 0.0354, 0.1874, 0.3966], ["Cs", "8f", 0.2158, 0.4368, 0.1125], ["In", "8f", 0.1028, 0.1871, 0.6647], ["In", "8f", 0.1463, 0.4368, 0.8334], ["Te", "4e", 0, 0.4209, 0.25], ["Te", "4e", 0, 0.9542, 0.25], ["Te", "8f", 0.0471, 0.3127, 0.9314], ["Te", "8f", 0.2042, 0.0606, 0.5679], ["Te", "8f", 0.2337, 0.188, 0.2513]], "relaxed_in": "r²SCAN+rVV10", "starting_structure": "a measured one from the Crystallography Open Database", "before_relaxation": {"space_group": "C2/c", "cell": {"a": 12.355, "b": 12.362, "c": 18.105, "beta": 99.89}, "sites": [["Cs", "8f", 0.0361, 0.1874, 0.3966], ["Cs", "8f", 0.2154, 0.4372, 0.1108], ["In", "8f", 0.1031, 0.1877, 0.6654], ["In", "8f", 0.1458, 0.4369, 0.8336], ["Te", "4e", 0, 0.4222, 0.25], ["Te", "4e", 0, 0.9527, 0.25], ["Te", "8f", 0.0461, 0.3127, 0.9304], ["Te", "8f", 0.2049, 0.0614, 0.5698], ["Te", "8f", 0.235, 0.1878, 0.2507]]}}, "values": {"volume_Å3_per_atom": 42.9, "density_g_per_cm3": 4.87, "formation_energy_eV_per_atom": -0.917, "cohesive_energy_eV_per_atom": 3.02, "band_gap_eV": 1.91, "least_direct_gap_eV": 1.91, "formation_energy_with_spin_orbit_eV_per_atom": -0.913, "band_gap_with_spin_orbit_eV": 1.7, "magnetic_order": "none"}, "measured": ["Measured at an unlisted temperature: a = 12.355 Å, b = 12.362 Å, c = 18.105 Å and β = 99.89° (Lin et al., Inorganic Chemistry, 2013; COD 4336326). The relaxed volume is 0.8% larger. In the measured cell, the relaxed fractional coordinates put every atom within 0.04 Å of its measured place."], "notes_on_the_results": {"notes": ["Relaxed CsInTe₂: space group C2/c, 32 atoms in the primitive cell, 42.90 Å³ per atom, 4.87 g/cm³", "Neighbours: Cs1 has 8 Te (6 at 3.78 to 3.91 and 2 at 4.39 to 4.46 Å) and 2 Cs at 4.37 and 4.40 Å. Cs2 has 8 Te at 3.89 to 4.47 Å and 2 Cs at 4.37 and 4.40 Å. In1 and In2 have 4 Te at 2.78 to 2.81 Å [InTe₄ tetrahedron, angles 102 to 114°]. Te1, Te2 and Te5 have 2 In at 2.78 to 2.79 Å (101 to 102° apart) and 4 Cs at 3.90 to 3.96 Å. Te3 and Te4 have 2 In at 2.79 to 2.81 Å (103° apart) and 4 Cs (2 at 3.78 to 3.90 and 2 at 4.39 to 4.47 Å).", "Formation energy: −0.917 eV per atom, from bcc Cs (space group Im-3m), fcc In (space group Fm-3m) and trigonal Te (space group P3_121).", "Magnetism: no moments survive from a start with parallel spins.", "Band gap (r²SCAN+rVV10): 1.91 eV, direct, at Γ.", "Band gap in r²SCAN+rVV10, with spin–orbit coupling: 1.70 eV, against 1.91 eV without it. The edges weren't searched for, so the gap with it may be narrower. With it the gap is direct, or nearly so.", "In r²SCAN+rVV10 the coupling raises the formation energy by 0.004 eV per atom, to −0.913."], "on_the_method": {"caveats": ["The edges weren't searched for, so the gap with spin–orbit coupling may be narrower. With it the gap is direct, or nearly so."]}}, "run_times": {"this_calculation": ["The learned potential PET-MAD, first guess at the structure, which DFT may not use (32 atoms): 13 s on 4 vCPUs (AMD EPYC).", "r²SCAN+rVV10 single point, 2 runs (32 atoms, 9 k-points): 9 s and 14 s (spin-polarised) on 16 vCPUs (AMD EPYC).", "r²SCAN+rVV10 relaxation, 2 runs (32 atoms): 20 s (9 k-points, 7 steps) and 31 s (30 k-points, 4 steps) on 16 vCPUs (AMD EPYC).", "r²SCAN+rVV10 single point with band energies, 3 runs (32 atoms, 9 k-points): from 15 s (bands at 10 k-points) to 33 s (bands at 46 k-points) on 16 vCPUs (AMD EPYC), summing to 73 s.", "r²SCAN+rVV10+SOC single point with band energies (32 atoms, 9 k-points, bands at 12 k-points): 62 s on 16 vCPUs (AMD EPYC).", "Together these used 57 vCPU-minutes."]}}